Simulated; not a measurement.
{"formula": "Y2Sc3Pd2", "space_group": "C2/m", "property": "orbital make-up of the electronic states", "method": {"name": "r²SCAN, with Löwdin's projections of the states", "program": "our DFT code", "known_error": "In our tests on 61 crystals, our DFT code and VASP agreed within 0.05 eV on a centre and 1 point on a share nine times in ten, but another choice of orbitals often changes a share by 10 to 60% of itself, and typically moves a centre by 0.1 eV, or by 0.3 for an early metal's d and 0.7 for a metal's p."}, "notes": ["Our DFT code projects the states on free atoms' orbitals, made orthogonal by Löwdin's method, and our own script averages over energy, so counts and shares are approximate.", "A shell's centre is the mean energy of the middle 80% of its filled states, over all its element's atoms, and its marks are the means around their 10% and 90% points. Its count includes its share of the bonds, so a formally empty shell has one too.", "Energies are from the Fermi level, and states are counted down to −12 eV, or −17 for Y 4d and Sc 3d. A shell may have gaps between its marks, so its centre is a mean and needn't be a level. Weight in a distant band can pull a mark far out, and the centre too.", "Densities of states are of both spins, and are converged to about 5%, except beside narrow peaks and in dips. Those at the Fermi level are averaged over about 0.1 eV, so beside a steep edge they take in its tail.", "The rest of the states lies in shells that aren't named, such as most elements' outer s, or in no orbital, as between the atoms. Most metals' empty p shells aren't projected on, so their neighbours' counts and shares take in part of that weight.", "The d shells of Y and Sc are wide enough to take in part of the neighbours' states, so their weight in the filled states and at the Fermi level can be too high.", "The remaining notes are on the crystal's structure and ground state.", "r²SCAN can give a metal moments that are too large, or that the real one lacks, and can choose the wrong order."], "structure": {"cell": {"a": 11.865, "b": 3.611, "c": 8.67, "beta": 116.84}, "sites": [["Y", "4i", 0.35, 0, 0.2006], ["Sc", "2a", 0, 0, 0], ["Sc", "4i", 0.119, 0, 0.4394], ["Pd", "4i", 0.338, 0, 0.7672]], "relaxed_in": "r²SCAN", "starting_structure": "a calculated one from the Alexandria database"}, "values": {"filled_shells": {"Y 4d": {"electrons_per_atom": 2.1, "centre_eV": -1.35, "lower_mark_eV": -3.8, "upper_mark_eV": -0.2}, "Sc 3d": {"electrons_per_atom": 1.7, "centre_eV": -1.46, "lower_mark_eV": -3.9, "upper_mark_eV": -0.2}, "Pd 4d": {"electrons_per_atom": 9.3, "centre_eV": -3.74, "lower_mark_eV": -4.2, "upper_mark_eV": -3.2}}, "states_at_the_fermi_level_per_eV_per_atom": 0.92, "mean_states_per_eV_per_atom_in_ranges_from_the_fermi_level": {"−1.5 to 0 eV": 0.75, "−0.3 to 0 eV": 1.09, "0 to 0.3 eV": 0.89, "0 to 1.5 eV": 1.2}, "shares_at_the_fermi_level_percent": {"Sc 3d": 41, "Y 4d": 36, "Pd 4d": 3, "the rest": 20}, "states_at_the_fermi_level_per_eV_per_atom_of_its_element": {"Y 4d": 1.16, "Sc 3d": 0.88, "Pd 4d": 0.1}}, "ground_state": {"method": "r²SCAN", "program": "our DFT code", "energy_above_hull_meV_per_atom": 35, "magnetic_order": "ferromagnetic"}, "notes_on_the_results": {"notes": ["Within 1.5 eV of the Fermi level the density of states, per eV and atom and averaged over about 0.1 eV, is highest (1.46) at +1.40 eV. Within 1.5 eV of the Fermi level it is lowest (0.48) at −1.30 eV."]}, "run_times": {"this_property": ["Our DFT code, r²SCAN single point with density of states (7 atoms, 11×11×11 k-mesh, 20×20×20 k-mesh for the density of states, spin-polarised): 3.6 min on 16 vCPUs (AMD EPYC)."]}}